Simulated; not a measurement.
{"formula": "Ba4Pt", "space_group": "P2/m", "property": "magnetic ground state among collinear orders", "method": {"name": "r²SCAN+rVV10", "program": "dft", "known_error": "On metals with no moment on V to Ni or in an f shell in our tests, it told rightly whether a magnet has a net moment or is an antiferromagnet in 4 of 7, gave moments to 7 of 18 that have no magnetic order, and made weak magnets' moments several times too large. Its competing phases and elements may have used one too. Put on one zero, their energies agreed within 0.13 meV per atom in nine of ten, but about one magnetic run in fifty ended in another state."}, "notes": ["The values with spin–orbit coupling rest on a further run, with no atom moved and the spins started along c. All the others leave it out.", "The polarisation is averaged over about 0.1 eV.", "r²SCAN+rVV10 can give a metal moments that are too large, or that the real one lacks, and can choose the wrong order."], "caution": "Some of these results are doubtful; see the notes after them.", "structure": {"cell": {"a": 7.5, "b": 4.677, "c": 7.517, "beta": 96.96}, "sites": [["Ba", "2m", 0.2584, 0, 0.7129], ["Ba", "2n", 0.2209, 0.5, 0.1956], ["Pt", "1a", 0, 0, 0]], "relaxed_in": "r²SCAN+rVV10", "starting_structure": "a calculated one from the Open Quantum Materials Database"}, "values": {"magnetic_order": "ferromagnetic", "kind_of_order_is_decided_in_this_method": false, "net_moment_μB_per_formula_unit": 0.42, "magnetisation_T": 0.019, "spin_polarisation_at_fermi_level_percent": 11, "with_spin_orbit": {"net_spin_moment_μB_per_formula_unit": 0.4}, "without_it_on_the_same_k_points": {"net_spin_moment_μB_per_formula_unit": 0.39}, "list_of_orders": [{"order": "parallel spins", "energy_meV_per_magnetic_atom": 0}, {"order": "no moments", "energy_meV_per_magnetic_atom": 41}]}, "ground_state": {"method": "r²SCAN+rVV10", "program": "dft", "energy_above_hull_meV_per_atom": 0}, "notes_on_the_results": {"notes": ["By their coarse meshes of k-points, the list's energies can be several meV off.", "The magnetic order is undecided, since no order with opposed spins was tried. The values are for parallel spins. The moment lies between the atoms.", "This is the lowest state found from two collinear starts. The list's distances and energies, per Pt, are from rougher runs with fewer k-points, on the structure relaxed from parallel spins. With the two compared states relaxed and with the full k-points, the best other state lies 36 meV per Pt higher. Most of the moment lies outside the spheres of the atoms that count as magnetic, so these energies aren't couplings between those atoms' spins."]}}